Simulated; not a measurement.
{"formula": "CoS2", "space_group": "Pa-3", "property": "the elastic constants, and the bulk, shear and Young's moduli", "method": {"name": "small strains, starting from the crystal as relaxed in optB88-vdW", "program": "VASP 6.6.1", "run_in": "optB88-vdW", "as_run": ["VASP strained the relaxed crystal, in optB88-vdW."], "in_general": "The cell is strained slightly along each independent direction, its atoms are relaxed, and the elastic constants are read from the stresses, in the ground state's own method and magnetic order. The moduli are Hill's means for a dense polycrystal at 0 K. They say how a perfect crystal gives at first, and nothing of when it yields or breaks. Our DFT code, VASP or ABINIT gives the forces and stresses, and our own scripts fit the constants to them. Outside our DFT code they also relax the atoms, and they correct VASP's stress for its cutoff.", "caveats": ["The ground state's runs didn't search the filling of the open d or f shell, so a state of lower energy, perhaps with a gap, may have been missed."]}, "notes": ["VASP strained the relaxed crystal, in optB88-vdW."], "values": {"bulk_modulus_in_GPa": 118, "shear_modulus_in_GPa": 71, "Young's_modulus_in_GPa": 177}, "structure": {"cell": {"a": 5.534}, "sites": [["Co", "4a", 0, 0, 0], ["S", "8c", 0.3871, 0.3871, 0.3871]], "relaxed_in": "optB88-vdW", "starting_structure": "a measured one from the Crystallography Open Database"}, "notes_on_the_results": {"notes": ["Elastic constants in GPa (atoms relaxed under strains of about 2%): C₁₁ = 212, C₁₂ = 70.1, C₄₄ = 70.9.", "A polycrystal, by Hill's mean: bulk modulus 118 GPa, shear modulus 71.0 GPa, Young's modulus 177 GPa, Poisson's ratio 0.25."]}, "run_times": {"this_calculation": ["The learned potential PET-OMat, finite-difference Hessian to precondition DFT's relaxation, 3 runs (12 atoms): 9 to 10 s each on 4 vCPUs (AMD EPYC), summing to 29 s.", "VASP, optB88-vdW relaxation in a fixed cell for the elastic constants, 3 runs (12 atoms, 11×11×11 k-mesh, spin-polarised): from 8.1 min (2 steps) to 1.8 h (4 steps) on 16 vCPUs (AMD EPYC), summing to 3.3 h.", "Together these used 53 vCPU-hours."]}}